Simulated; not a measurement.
{"formula": "KNaLaNbO5", "space_group": "P4/nmm", "property": "doping limits", "method": {"name": "r²SCAN supercells of the charged native defects, at one k-point, corrected for their size, and set against HSE06's band edges", "program": "VASP 6.6.1, with our DFT code for the band edges and the permittivity, and pydefect 0.10.1 for the correction", "known_error": "Where two crystals' limits differed by 0.75 eV or more, the one with the lower value had reached the higher measured carrier density in 26 of 26 p-type pairs, mostly against three oxides, and 36 of 47 n-type ones, and in wide gaps the limits can be too hopeful by 0.7 eV or more."}, "notes": ["A limit is the Fermi level at which the first of these native defects costs nothing, and says nothing of whether a dopant dissolves or is shallow.", "Aligned by the mean electrostatic potential, HSE06's valence-band top lies 0.71 eV below r²SCAN's, and its conduction-band bottom 0.31 eV above r²SCAN's, whose gap is 4.05 eV with the supercell's settings. HSE06 can make a gap this wide too narrow, and both limits too hopeful. In our tests the limits were up to 0.7 eV too hopeful in main-group oxides and nitrides, and the gaps fell shortest in salts, while those of titanates and a tantalate were about right. The chemical potentials are bounded by the crystal's competing phases, calculated in our DFT code with r²SCAN at 0 K, and by O₂ at 1000 K and 1 bar, with free energies from CODATA and the NIST-JANAF tables. Any lower form of its own formula is ignored.", "The remaining notes are on the crystal's structure and ground state.", "In a wide-gap oxide of Ti, V, Nb, Ta, Mo or W, the gap in r²SCAN is typically 0 to 15% below the measured edge of absorption, by our tests."], "caution": "Some of these results are doubtful; see the notes after them.", "values": {"host_band_gap_eV": 5.07, "p_type_limit_above_valence_band_eV": null, "n_type_limit_below_conduction_band_eV": 0.05, "growth_for_these_limits": "the best for each doping", "are_only_lower_bounds": true}, "structure": {"origin_choice": 2, "cell": {"a": 5.796, "c": 8.271}, "sites": [["K", "2a", 0.75, 0.25, 0], ["Na", "2c", 0.25, 0.25, 0.2413], ["La", "2b", 0.75, 0.25, 0.5], ["Nb", "2c", 0.25, 0.25, 0.747], ["O", "2c", 0.25, 0.25, 0.9686], ["O", "8j", 0.0216, 0.0216, 0.6762]], "relaxed_in": "r²SCAN", "starting_structure": "a measured one from the Crystallography Open Database"}, "ground_state": {"method": "r²SCAN", "program": "our DFT code", "energy_above_hull_meV_per_atom": 0, "magnetic_order": "none"}, "notes_on_the_results": {"notes": ["The limits are from vacancies of K, Na, La, Nb and O; the vacancy of a whole NbO₅ ion; interstitial K, Na, La, Nb and O; the antisites O on K, O on Na, O on La, O on Nb, K on O, Na on O, La on O, La on K, La on Na, Nb on O, Nb on K, Nb on Na, Nb on La, K on La, Na on La, Na on Nb and La on Nb. Net charges are in brackets, with any spin. With its electrons paired, each is taken at its usual charges, or, if it has none, at growing charges of both signs, up to one that is too great for it, and beyond 4 only as far as its ions' full charges lead. Unpaired electrons are tried where one of those states has a level for them. A listed state needn't be the defect's stable one anywhere in the gap, and at a high charge may include carriers that the host traps beside it. No molecular ion was calculated as an interstitial. The supercell has 72 atoms, and its images lie 11.6 Å apart. There, at one mean-value k-point, away from Γ, VASP relaxed 154 defect structures with PBEsol, and then, with r²SCAN, each defect's best at each charge that it held. A relaxation stops, often at its first step in the second functional, once it is predicted to gain under 4 meV more in the first or 8 meV in the second, and that gain is counted. One that runs out of steps may have up to 50 meV left. The size correction (after Kumagai and Oba) uses a static permittivity of 13.7 to 13.9 by axis.", "p-type limit: not settled, since the whole cell rearranged around one form of La on O (5+), which might pin first. The structures that did settle put it at 1.24 eV or more, counted from the valence-band top into the gap. With the Fermi level at that value, La on Na (2+) costs nothing. This is with chemical potentials, counted from the elements at 0 K, of −1.63 eV for K, −1.75 eV for Na, −7.63 eV for La, −9.86 eV for Nb and −1.10 eV for O, in equilibrium with O₂ gas at 1000 K and 1 bar, solid K₃NbO₄ (structure by analogy), solid Na₃NbO₄ from the Materials Project and solid KLaO₂ from the Materials Project. The limit depends on how stable solid K₃NbO₄ really is, for which only a predicted structure was used.", "In that growth, with the Fermi level at the valence-band top, the formation energies, in the order in which the donors would pin it, are −2.49 eV for La on Na (2+), −2.42 eV for the O vacancy (2+), −2.57 eV for Na on O (3+), −4.19 eV for the NbO₅ vacancy (5+), −2.37 eV for K on O (3+), −1.54 eV for La on K (2+), −2.65 eV for Nb on Na (4+), −2.48 eV for the NbO₅ vacancy (4+, spin 1/2), −0.57 eV for interstitial Na (+), −2.17 eV for La on O (5+), −0.42 eV for interstitial La (3+), −0.02 eV for interstitial Nb (5+), 0.05 eV for Nb on La (3+, spin 1/2), 0.28 eV for Nb on Na (3+, spin 1/2), 0.75 eV for Nb on O (6+, spin 1/2), 0.75 eV for La on O (4+, spin 1/2), 0.23 eV for interstitial K (+), 0.58 eV for Nb on La (2+), 0.83 eV for Na on O (2+, spin 1/2), 1.68 eV for Nb on K (4+), 2.03 eV for interstitial Nb (4+, spin 1/2), 1.92 eV for O on Na (3+), 1.68 eV for O on Na (2+, spin 1/2), 4.39 eV for Nb on O (5+, spin 1), 1.03 eV for the O vacancy (+, spin 1/2), 2.24 eV for K on O (2+, spin 1/2), 3.54 eV for Nb on K (3+, spin 1/2), 3.73 eV for La on O (3+), 2.86 eV for interstitial La (2+, spin 1/2), 1.71 eV for La on Na (+, spin 1/2), 6.89 eV for Nb on O (4+, spin 1/2), 2.14 eV for La on K (+, spin 1/2), 5.29 eV for O on La (2+, spin 1/2), 2.84 eV for O on Na (+), 9.37 eV for Nb on O (3+), 7.62 eV for La on O (2+, spin 1/2), 3.87 eV for Nb on La (+, spin 1/2), 4.22 eV for Na on O (+), 4.44 eV for K on O (+), 5.99 eV for O on La (+, spin 1), 12.19 eV for Nb on O (2+, spin 1/2), 11.85 eV for La on O (+) and 15.89 eV for Nb on O (+). Where a defect costs more at a greater charge, by these energies it never takes that charge with the Fermi level in the gap. For a lower form of interstitial La (3+) and Nb on O (7+) there is only a rough estimate from PBEsol, by which each would pin the Fermi level later. La on Na (2+) has 5 O at 2.27 to 2.31 Å, where Na had 5 O at 2.25 to 2.33 Å.", "n-type limit: 0.05 eV, counted from the conduction-band bottom into the gap. With the Fermi level there, K on La (2−) costs nothing. By HSE06's edges that is too near the edge to tell whether n-type doping is hindered. This is in the growth that favours n-type doping most, with chemical potentials, counted from the elements at 0 K, of 0.00 eV for K, −0.13 eV for Na, −1.91 eV for La, 0.00 eV for Nb and −4.87 eV for O, in equilibrium with elemental K, elemental Nb, solid La₂O₃ from the Materials Project and solid NaNbO₂ from the Materials Project.", "In that growth, with the Fermi level at the conduction-band bottom, the formation energies, in the order in which the acceptors would pin it, are −0.10 eV for K on La (2−), −0.05 eV for interstitial O (2−), 0.04 eV for Na on La (2−), 0.04 eV for the K vacancy (−), 0.20 eV for La on Nb (2−), 0.64 eV for O on Na (3−), 0.32 eV for the Na vacancy (−), 1.30 eV for Na on Nb (4−), 1.44 eV for the La vacancy (3−), 2.43 eV for O on La (5−), 3.54 eV for the Nb vacancy (5−), 2.21 eV for O on K (3−), 3.11 eV for Na on Nb (3−, spin 1/2), 4.53 eV for the Nb vacancy (4−, spin 1/2), 4.70 eV for O on La (4−, spin 1/2), 8.37 eV for O on Nb (5−), 3.51 eV for O on Na (2−, spin 1/2), 3.53 eV for O on K (2−, spin 1/2), 5.82 eV for K on O (3−), 6.37 eV for Nb on O (3−), 8.96 eV for O on Nb (4−, spin 1/2), 6.75 eV for O on La (3−), 7.03 eV for La on O (3−), 5.71 eV for the La vacancy (2−, spin 1/2), 2.91 eV for interstitial O (−, spin 1/2), 5.97 eV for Nb on O (2−, spin 1/2), 6.77 eV for La on O (2−, spin 1/2), 3.39 eV for La on Nb (−, spin 1/2), 10.84 eV for O on Nb (3−), 3.85 eV for Na on O (−), 4.43 eV for K on La (−, spin 1/2), 4.55 eV for Na on La (−, spin 1/2), 4.81 eV for K on O (−), 9.74 eV for O on La (2−, spin 1/2), 5.70 eV for O on K (−), 5.99 eV for O on Na (−), 6.44 eV for Nb on O (−), 13.03 eV for O on Nb (2−, spin 1/2), 7.06 eV for La on O (−), 13.07 eV for O on La (−) and 15.91 eV for O on Nb (−, spin 1). Where a defect costs more at a greater charge, by these energies it never takes that charge with the Fermi level in the gap. K on La (2−) has 8 O at 2.71 Å, where La had 8 O at 2.52 Å.", "O on K (+), O on La (3+) and O on Nb (+) are left out, since each doesn't hold that charge here, and takes electrons from the valence band or from distant atoms. O on Nb (7−), O on Nb (6−), K on O (2−), Na on O (3−) and Na on O (2−) are left out, since each doesn't hold that charge here, and gives electrons to the conduction band or to distant atoms. Whether a defect holds a charge was tested only in PBEsol or r²SCAN, so a state that is left out might be held with the Fermi level between r²SCAN's band edge and HSE06's. The n-type limit lies beyond r²SCAN's own band edge, so such a state could pin the Fermi level sooner. One of the runs for O on K (3−) gave no usable energy, so a cheaper form may have been missed. A hole or an electron in a wide orbital that is made of a band's own states is taken to move with that band's edge from r²SCAN to HSE06. The formation energies above include that change, which is 0.31 eV for La on O (2+, spin 1/2), 0.71 eV for the La vacancy (2−, spin 1/2), 0.62 eV for K on O (−), 1.23 eV for K on O (3−), 0.71 eV for K on La (−, spin 1/2), 0.62 eV for Na on O (−) and 0.71 eV for Na on La (−, spin 1/2).", "A self-trapped electron in the perfect crystal, which isn't counted here, costs nothing with the Fermi level 0.66 eV below the conduction-band bottom, so by this method it pins the Fermi level there first."]}, "run_times": {"this_property": ["Our DFT code, r²SCAN single point (18 atoms, 36 k-points): 7 s on 4 vCPUs (Intel Xeon 6975P-C).", "Our DFT code, HSE06 single point (18 atoms, 32 k-points): 42 s on 16 vCPUs (AMD EPYC).", "Our DFT code, r²SCAN single point with band energies (18 atoms, 64 k-points, bands at 4 k-points): 12 s on 4 vCPUs (AMD EPYC).", "Our DFT code, r²SCAN DFPT Γ-point phonons, permittivity and Born charges with their ground state (18 atoms, 36 k-points, further k-points of its own for the field's response): 37 s on 16 vCPUs (AMD EPYC).", "pydefect, finite-size charge corrections, 241 runs: 2 to 3 s each on 4 vCPUs, summing to 9.1 min.", "Its runs, timed or not, include those on the perfect crystal, and any on an element, but not those behind its hull of competing phases."]}}